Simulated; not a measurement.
{"formula": "Hf5CoZn4", "space_group": "P4/mmm", "property": "plasma frequency and Fermi velocity", "method": {"name": "r²SCAN", "program": "The DFT code and BoltzTraP2 26.3.1", "known_error": "In our tests on 28 metals, its plasma frequencies missed the measured ones by 13% in the median and were mostly too high, most of all in the magnets Fe and FeSn, at 1.7 and 2.6 times the measured."}, "notes": ["BoltzTraP2 interpolated the bands from 795 irreducible k-points. The sums over the Fermi surface are at 300 K, without spin–orbit coupling. The plasma frequency is Drude's, unscreened. All electrons are taken to have one mean free path λ, which isn't calculated. Correlations that make electrons heavier are left out.", "These are the figures of the magnetic order that is given, and can change much with that order.", "The remaining notes are on the crystal's structure and ground state.", "r²SCAN puts the magnetic metals Cr, Fe and Co too low in energy beside many of their compounds, so one that has been made can seem unstable, most of all where that element is among its competing phases.", "r²SCAN can give a metal moments that are too large, or that the real one lacks, and can choose the wrong order."], "caution": "The crystal's structure or ground state is in some doubt; see the notes after the results.", "structure": {"cell": {"a": 3.25, "c": 16.396}, "sites": [["Hf", "1a", 0, 0, 0], ["Hf", "2g", 0, 0, 0.2026], ["Hf", "2g", 0, 0, 0.4058], ["Co", "1d", 0.5, 0.5, 0.5], ["Zn", "2h", 0.5, 0.5, 0.1012], ["Zn", "2h", 0.5, 0.5, 0.3043]], "relaxed_in": "r²SCAN", "starting_structure": "a guess, made by putting other elements into a known structure and scaling its cell"}, "values": {"plasma_frequency_eV": 2.47, "rms_fermi_velocity_1e5_m_per_s": 2.52, "resistivity_times_mean_free_path_1e-16_ohm_m2": 24.3, "lowest_plasma_frequency_eV": 1.98, "highest_plasma_frequency_eV": 2.68, "resistivity_times_mean_free_path_along_best_axis_1e-16_ohm_m2": 21.0, "resistivity_times_mean_free_path_along_worst_axis_1e-16_ohm_m2": 35.4, "spin_polarisation_of_current_percent": 12}, "ground_state": {"method": "r²SCAN", "program": "dft", "energy_above_hull_meV_per_atom": 21, "magnetic_order": "ferromagnetic", "kind_of_order_is_decided_in_this_method": false}, "notes_on_the_results": {"notes": ["The plasma frequency is 2.68 eV in the ab plane and 1.98 along c, with a root mean square of 2.47.", "The resistivity times λ is 21.0 × 10⁻¹⁶ Ω m² in the ab plane and 35.4 along c, with a harmonic mean of 24.3.", "The mean plasma frequency is 1.84 eV for the majority spin and 1.64 eV for the minority spin, which add in squares. In these sums the two spins have 0.46 and 0.18 states per eV and atom, with root-mean-square velocities of 2.22 and 3.17 × 10⁵ m/s. With one relaxation time, the current's spin polarisation is 12%, in favour of the majority spin.", "The remaining notes are on the crystal's structure and ground state.", "The magnetic order is undecided, since the lowest states are too close to rank with confidence."]}, "run_times": {"this_property": ["r²SCAN single point with band energies, 7 runs (10 atoms, 512 k-points, spin-polarised): from 22 s (bands at 56 k-points) to 63 s (bands at 795 k-points) on 16 vCPUs, summing to 4.6 min.", "BoltzTraP2, band interpolation and Boltzmann transport, 4 runs (10 atoms): from 3 s (13 bands, 128 irreducible k-points) to 11 s (13 bands, 795 irreducible k-points) on 4 vCPUs (AMD EPYC), summing to 26 s.", "Together these used 75 vCPU-minutes."]}}